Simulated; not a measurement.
{"formula": "La3Pd4Ge4", "space_group": "Immm", "property": "phonon-limited electrical resistivity", "method": {"name": "Harmonic phonons and their coupling to the electrons by linear response in r²SCAN, without spin–orbit coupling, and then the Boltzmann equation, whose result our own script scales to the converged plasma energy", "program": "dft", "known_error": "In our tests it gave 0.35 to 1.6 times the measured resistivities of 37 compounds, and typically 0.85 times."}, "notes": ["The mesh of phonons stands for a supercell 13 Å wide. The electrons' smearing of 0.4 eV, with which the phonons were calculated, can hide a weak charge-density wave. For the sums over the Fermi surface, the phonons and their coupling were interpolated onto a much denser mesh.", "The resistivity that is given without an axis is the inverse of the conductivity's mean over directions, the mean free path is a mean too, and the plasma energy a root mean square.", "Spin fluctuations are left out, and if they are strong here they would add to the resistivity.", "In our tests on 20 superconductors, λ in r²SCAN was typically 1.5 times the value inferred from experiment."], "caution": "Some of these results are doubtful; see the notes after them.", "values": {"resistivity_300K_microohm_cm": 84, "resistivity_by_axis_300K_microohm_cm": {"a": 64, "b": 79, "c": 130}, "resistivity_rise_300K_percent_per_K": 0.34, "resistivity_77K_microohm_cm": 17, "resistivity_of_8nm_wire_along_best_of_three_axes_300K_microohm_cm": 74, "current_weighted_mean_free_path_300K_nm": 2.6, "drude_lifetime_300K_fs": 5.0, "electronic_thermal_conductivity_by_wiedemann_franz_300K_W_per_m_K": 8.8, "plasma_energy_eV": 3.4, "plasma_energy_by_axis_eV": {"a": 4.0, "b": 3.5, "c": 2.6}, "root_mean_square_fermi_speed_1e6_m_per_s": 0.37, "states_of_both_spins_at_fermi_level_per_eV_per_atom": 0.7, "electron_phonon_coupling_lambda": 0.83, "transport_electron_phonon_coupling": 0.89, "phonon_energy_below_which_half_of_the_transport_coupling_lies_meV": 9.3, "phonon_energy_below_which_half_of_the_resistivity_at_77K_lies_meV": 8.6}, "measured": ["Measured: electron–phonon coupling constant 0.55 (polycrystal, by McMillan's formula, McMillan formula from Tc and calorimetric Debye temperature)."], "structure": {"cell": {"a": 4.252, "b": 4.399, "c": 25.158}, "sites": [["La", "2a", 0, 0, 0], ["La", "4j", 0.5, 0, 0.3518], ["Pd", "4i", 0, 0, 0.2495], ["Pd", "4j", 0.5, 0, 0.0975], ["Ge", "4i", 0, 0, 0.45], ["Ge", "4j", 0.5, 0, 0.1971]], "relaxed_in": "r²SCAN", "starting_structure": "a calculated one from the Materials Project"}, "ground_state": {"method": "r²SCAN", "program": "dft", "energy_above_hull_meV_per_atom": 0, "magnetic_order": "none"}, "notes_on_the_results": {"notes": ["The density of states is averaged over much less than 0.1 eV, and a mean over that range differs from it.", "In μΩ cm, the resistivity is 1207 times the transport coupling, λ_tr, over the square of the plasma energy in eV, times 0.98 for how fully 300 K excites the phonons, and times 0.92 for the rest: the current favours the states that scatter least, and the bands change within kT of the Fermi level. The rise with temperature and the value at 77 K are by Ziman's formula, which at 77 K lay 10 to 80% above the full Boltzmann equation in our tests.", "The mean free path is so short that a real crystal's resistivity would begin to saturate, below the value given. The wire is a square one along a, the best of three directions at right angles, whose walls scatter every electron diffusely. Wires in other directions may differ: in our two tests on cubic metals, they gave up to 7% more in NiAl, and about twice as much in ReO₃.", "The mean free path isn't scaled to the converged plasma energy, and its convergence with the mesh for the Fermi surface wasn't checked. With an eighth of the points on the mesh for the Fermi surface, the resistivity comes out 2% lower, and changes by up to 3% along single directions, and the wire's differs by 1%. The full mesh's density of states is within 3% of the converged one. The phonons' own mesh wasn't refined. The phonons were calculated directly at none of the wavevectors that would double the primitive cell, so an instability there could be missed."]}, "run_times": {"this_property": ["r²SCAN single point, 2 runs (11 atoms): 12 s (49 k-points) and 32 s (400 k-points) on 4 vCPUs (AMD EPYC).", "r²SCAN relaxation (11 atoms, 200 k-points, 2 steps): 13 s on 16 vCPUs (AMD EPYC).", "r²SCAN DFPT electron–phonon coupling with its ground state, Boltzmann resistivity and Eliashberg equations (11 atoms, 243 k-points, 9-point q-mesh, 4,608-point fine k- and q-mesh): 2.7 h on 60 vCPUs (AMD EPYC).", "Together these used 160 vCPU-hours."]}}